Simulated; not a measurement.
{"material": "amorphous Al₇₀Nb₂₄La₆ oxide", "nominal_atomic_percent": {"Al": 25.55, "La": 2.19, "Nb": 8.76, "O": 63.5}, "how_its_cells_were_made": "The learned potential PET-MAD-S 1.6 cooled 6 melts of about 100 atoms (starting temperature 3500 to 4000 K) at 77 to 88 K/ps, with its pressure corrected to DFT's, to 45% of their starting temperature, and then to 300 K in a few ps. VASP, in r²SCAN+rVV10 without spin, then relaxed each glass's atoms and volume at 0 K. Springs kept the hot anions from pairing. So fast a quench leaves more disorder than a real glass has, and the composition may really crystallise or unmix.", "cell": "Number 3 of 6. One cell's values scatter about the glass's.", "atoms_in_the_cell": {"Al": 25, "La": 2, "Nb": 9, "O": 63}, "structure": {"method": "A learned potential's quench, last relaxed in r²SCAN+rVV10 by our DFT code.", "cubic_cell_side_angstrom": 10.72, "positions_angstrom": {"Al": [[0.9, 1.41, 3.54], [9.25, 5.04, 4.81], [2.0, 0.33, 9.23], [9.42, 2.97, 2.09], [1.78, 6.92, 1.2], [4.75, 0.53, 8.05], [7.12, 3.74, 3.54], [1.68, 3.66, 1.64], [1.2, 6.38, 5.77], [5.4, 2.21, 5.64], [1.58, 7.71, 8.65], [4.17, 4.94, 2.23], [9.71, 6.69, 7.84], [10.06, 5.95, 1.75], [9.43, 7.84, 10.59], [8.91, 4.38, 10.16], [7.98, 7.37, 2.87], [10.5, 9.89, 8.22], [3.36, 2.37, 4.01], [4.03, 5.22, 5.26], [10.35, 2.35, 8.23], [7.14, 6.31, 9.76], [6.18, 3.74, 0.87], [1.32, 3.72, 5.96], [3.83, 2.92, 10.06]], "La": [[6.11, 10.28, 3.82], [7.56, 1.15, 10.42]], "Nb": [[7.27, 9.17, 8.26], [8.63, 1.56, 5.22], [9.38, 8.78, 5.27], [2.47, 10.18, 1.91], [9.42, 10.41, 1.95], [4.37, 7.8, 2.82], [3.88, 5.94, 9.88], [7.07, 6.48, 6.25], [4.03, 8.17, 6.58]], "O": [[6.14, 8.42, 6.89], [9.15, 6.01, 3.29], [4.44, 3.54, 5.08], [0.34, 0.83, 8.8], [9.04, 8.94, 3.26], [7.23, 5.01, 4.88], [2.61, 1.1, 2.89], [0.83, 3.32, 7.54], [10.36, 9.85, 6.43], [3.43, 7.33, 8.21], [5.83, 4.42, 2.55], [3.46, 1.31, 8.99], [2.48, 5.07, 5.96], [3.11, 3.64, 2.75], [9.96, 0.96, 4.08], [8.67, 10.38, 8.45], [9.15, 5.97, 9.42], [1.63, 9.48, 8.45], [10.63, 7.51, 5.05], [2.31, 8.27, 2.33], [8.42, 6.95, 1.13], [0.26, 4.89, 5.12], [9.12, 2.85, 9.4], [6.2, 7.74, 2.51], [7.52, 0.05, 2.04], [2.27, 2.98, 0.16], [0.45, 2.77, 2.51], [8.59, 7.98, 7.03], [7.19, 4.67, 10.47], [8.96, 5.67, 6.49], [7.58, 2.95, 1.84], [2.21, 10.46, 0.16], [8.95, 3.39, 3.92], [1.17, 5.38, 1.87], [9.36, 9.6, 0.33], [3.64, 6.48, 1.31], [2.07, 6.83, 10.14], [6.87, 2.26, 4.63], [0.63, 10.45, 2.59], [9.26, 2.1, 6.79], [4.02, 6.04, 3.68], [9.69, 4.37, 1.0], [4.54, 1.12, 4.55], [6.0, 10.37, 9.02], [10.34, 8.19, 9.01], [4.36, 9.73, 2.13], [2.47, 7.7, 5.72], [6.9, 6.02, 8.01], [5.46, 6.81, 10.05], [5.55, 2.31, 10.63], [1.76, 2.33, 4.9], [3.87, 4.39, 8.89], [4.48, 4.43, 0.49], [5.71, 1.68, 7.21], [7.71, 8.06, 9.67], [9.54, 1.41, 1.2], [4.56, 8.54, 4.51], [0.73, 6.62, 7.48], [4.02, 9.97, 7.06], [7.64, 7.71, 4.73], [5.07, 6.34, 6.1], [0.08, 7.4, 0.97], [7.91, 10.55, 5.42]]}}, "density": {"method": "The volume that VASP's r²SCAN+rVV10 gave after the learned potential's quench.", "known_error": "It was 4% from the measured density (root mean square) in 45 oxide glasses and dense films.", "g_per_cm3": 3.77}, "thermal_conductivity": {"method": "Calculated by the harmonic theory of Allen and Feldman, in r²SCAN+rVV10 without spin, by our plane-wave PAW DFT code. That relaxed the cell's atoms again at its volume, to 0.003 eV/Å, and found its force constants by perturbation theory, at 500 eV and Γ. They were interpolated to 4×4×4 wavevectors, with the long-ranged forces of the Born charges. A mode's diffusivity sums its couplings to the others by the heat flux, and we gave that sum's delta function a Gaussian's standard deviation of 1.4 meV, which is four spacings of the lower half of the modes. The modes have Bose–Einstein statistics, and the structure is frozen at every temperature. Anharmonicity, the long free paths of sound waves, any electrons' heat and a film's interfaces are left out.", "known_error": "It usually reads low, and it failed its check on films. For about 55 bulk oxide glasses at room temperature, it gave a median 0.8 of the measured value, and 0.65 to 1.1 for eight in ten. About a quarter of those were measured as diffusivities, which we multiplied by our own heat capacities. For 19 oxide and nitride films the median was 0.8 too, but that range was 0.5 to 1.6, and it predicted the changes between one laboratory's films no better than assuming none. In–Zn and In–Ga–Zn oxides read 0.45 to 0.75, and no oxide of Hf or Zr could be checked. Other temperatures are nearly unchecked, and the cold values can be much lower still, as Si₃N₄'s was at 100 K.", "at_300_k_w_per_m_k": 1.04, "along_x_y_and_z_at_300_k_w_per_m_k": [1.17, 0.975, 0.975], "by_temperature_w_per_m_k": {"100 K": 0.421, "150 K": 0.646, "200 K": 0.818, "250 K": 0.945, "300 K": 1.04, "400 K": 1.16, "500 K": 1.23, "600 K": 1.27}}, "dielectric_response": {"method": "Perturbation theory in r²SCAN+rVV10 by our DFT code, on a shifted 2×2×2 mesh, with the ions' part from the harmonic modes at Γ. One soft mode can dominate that part in a cell.", "known_error": "These weren't themselves checked against measurements. In 356 oxide cells both constants were a median 2% above those of a method in VASP, whose static constant erred by about 25% against measured oxides. That one was 1.6 to 1.8 times too high for five of nine films with much La or Zr, and only 0.4 to 0.6 of the four highest measured constants, those of Nb₂O₅, SrTa₂O₆, LaLuO₃ and a bismuth borate.", "electronic_dielectric_constant": 3.31, "static_dielectric_constant": 10.7, "mean_born_charges_e": {"Al": 2.96, "La": 3.97, "Nb": 5.0, "O": -2.01}}, "run_times": ["r²SCAN+rVV10 relaxation, perturbation theory with a field and Allen–Feldman sums in our DFT code (99 atoms): 416 s on 16 vCPUs (AMD EPYC)."]}